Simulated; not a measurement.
{"formula": "Er2Rh3Ge5", "space_group": "C2/c", "property": "electric field gradients and quadrupole couplings", "method": {"name": "r²SCAN", "program": "our DFT code", "known_error": "In our tests on 74 crystals, 83 quadrupole couplings of various elements lay typically 10% from the measured ones, and within 25% four times in five, though small ones can be far off."}, "notes": ["The gradients are for atoms at rest. Vzz is the tensor's principal value of largest size. A coupling is the size of eQVzz/h, for the isotope's tabulated quadrupole moment Q (Stone, IAEA, INDC(NDS)-0833, 2021). A site's number counts its element's sites in the structure's order.", "In our tests on five metals of lanthanides with 4f in the core, each relaxed in both codes, our DFT code's and VASP's gradients at atoms other than the lanthanide and Pt differed by up to a quarter, and small ones and their asymmetries by more.", "Any hyperfine field from the 4f moments of Er is left out.", "The remaining notes are on the crystal's structure and ground state.", "Er is calculated as trivalent, with its 4f electrons held in the core, so their moment and levels are left out. Its PAW file is pslibrary's, regenerated with an added f projector that was set by agreement with VASP."], "caution": "Some of these results are doubtful; see the notes after them.", "structure": {"cell": {"a": 11.292, "b": 12.035, "c": 5.828, "beta": 118.22}, "sites": [["Er", "8f", 0.2296, 0.1384, 0.2329], ["Rh", "4e", 0, 0.5021, 0.25], ["Rh", "8f", 0.0996, 0.1424, 0.6224], ["Ge", "4e", 0, 0.011, 0.25], ["Ge", "4e", 0, 0.2778, 0.25], ["Ge", "4e", 0, 0.7091, 0.25], ["Ge", "8f", 0.1684, 0.4042, 0.1679]], "relaxed_in": "r²SCAN", "starting_structure": "a calculated one from the Materials Project"}, "values": {"sites": {"Er": {"Vzz_1e21_V_per_m2": null}, "Rh1": {"Vzz_1e21_V_per_m2": -3.71, "asymmetry": 0.38}, "Rh2": {"Vzz_1e21_V_per_m2": -4.86, "asymmetry": 0.8}, "Ge1": {"Vzz_1e21_V_per_m2": -7.99, "asymmetry": 0.56, "Vzz_axis": "along b", "isotope": "73Ge", "quadrupole_coupling_size_MHz": 37.9, "highest_NQR_line_MHz": 6.15}, "Ge2": {"Vzz_1e21_V_per_m2": -6.1, "asymmetry": 0.32, "Vzz_axis": "at 48° to its shortest bond (to Rh)", "isotope": "73Ge", "quadrupole_coupling_size_MHz": 28.9, "highest_NQR_line_MHz": 4.78}, "Ge3": {"Vzz_1e21_V_per_m2": 13.3, "asymmetry": 0.43, "Vzz_axis": "at 69° to its shortest bond (to Rh)", "isotope": "73Ge", "quadrupole_coupling_size_MHz": 62.8, "highest_NQR_line_MHz": 10.3}, "Ge4": {"Vzz_1e21_V_per_m2": -11.4, "asymmetry": 0.2, "Vzz_axis": "at 25° to its shortest bond (to Rh)", "isotope": "73Ge", "quadrupole_coupling_size_MHz": 54.0, "highest_NQR_line_MHz": 8.97}}}, "ground_state": {"method": "r²SCAN", "program": "our DFT code", "energy_above_hull_meV_per_atom": 9, "magnetic_order_without_4f_moments": "none"}, "notes_on_the_results": {"notes": ["In 10²¹ V/m², Vzz comes out as −3.31 (asymmetry 0.20) at Er. That isn't given as a value, since the 4f electrons are frozen as a round shell, which leaves out their own gradient.", "By Löwdin's projections, Ge1's p orbital along the axis of Vzz holds 1.01 electrons, and the two across it 0.92 each on average; Ge3's p orbital along the axis of Vzz holds 0.78 electrons, and the two across it 1.00 each on average; Ge4's p orbital along the axis of Vzz holds 1.07 electrons, and the two across it 0.91 each on average. These counts move charge from anions to cations, so they compare only between sites with like neighbours, and to about 0.03 electron. In our tests such counts followed large changes of a gradient, but not always those of about 10%.", "At Rh1 and Rh2, a coarser mesh of k-points may change the gradient by up to a quarter, or by 0.04 × 10²¹ V/m² where it is small."]}, "run_times": {"this_property": ["Our DFT code, r²SCAN single point with electric field gradients, 2 runs (20 atoms): 39 s (288 k-points) and 67 s (576 k-points) on 16 vCPUs (AMD EPYC).", "Our DFT code, r²SCAN single point (20 atoms, 288 k-points): 53 s on 16 vCPUs (AMD EPYC).", "Together these used 42 vCPU-minutes."]}}